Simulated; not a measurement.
{"formula": "CsGaHP3O10", "space_group": "Pca2_1", "property": "refractive index and optical absorption", "method": {"name": "r²SCAN by independent particles, moved to HSE06's gap, without excitons, local fields, phonons or spin–orbit coupling", "program": "dft", "known_error": "In our tests on 54 crystals with direct gaps over 1.2 eV, it missed the refractive index measured below the gap by 3% on average, while Abbe numbers were about a quarter too high, and absorption near the edge was often only half the measured."}, "notes": ["The onsets share the error of HSE06's gap. In our tests on 19 crystals other than halides to which it gave over 6 eV, HSE06 missed the measured gap, mostly an edge of absorption, by 0.65 eV on average, and was usually too narrow.", "The remaining notes are on the crystal's structure and ground state.", "The gap in r²SCAN is typically 20 to 30% too narrow, by our tests."], "structure": {"cell": {"a": 11.796, "b": 4.976, "c": 15.749}, "sites": [["Cs", "4a", 0.1205, 0.0278, 0], ["Ga", "4a", 0.1847, 0.0007, 0.2656], ["H", "4a", 0.1352, 0.4874, 0.5091], ["P", "4a", 0.0663, 0.7589, 0.7603], ["P", "4a", 0.0983, 0.5063, 0.3736], ["P", "4a", 0.2384, 0.5, 0.6514], ["O", "4a", 0.0216, 0.5477, 0.8285], ["O", "4a", 0.0308, 0.0827, 0.2259], ["O", "4a", 0.0662, 0.4495, 0.4677], ["O", "4a", 0.1123, 0.5778, 0.6864], ["O", "4a", 0.1245, 0.801, 0.3636], ["O", "4a", 0.1603, 0.9105, 0.803], ["O", "4a", 0.1768, 0.6821, 0.1947], ["O", "4a", 0.1872, 0.3156, 0.3408], ["O", "4a", 0.2325, 0.5454, 0.5567], ["O", "4a", 0.2459, 0.2042, 0.1711]], "relaxed_in": "r²SCAN", "starting_structure": "a calculated one from the Materials Project"}, "values": {"refractive_index_at_long_wavelengths": 1.55, "electronic_permittivity": 2.41, "refractive_index_at_589_nm": 1.56, "birefringence_at_long_wavelengths": 0.004, "birefringence_at_589_nm": 0.004, "abbe_number": 81, "onset_of_direct_absorption_at_1_per_μm_eV": 7.77, "onset_above_band_gap_eV": 0.76, "onset_of_direct_absorption_at_10_per_μm_eV": 8.66, "direct_absorption_at_589_nm_per_μm": 0, "efficiency_of_an_ideal_solar_cell_0.5_μm_thick_by_direct_absorption_percent": 0.0}, "ground_state": {"method": "r²SCAN", "program": "dft", "energy_above_hull_meV_per_atom": 0, "magnetic_order": "none"}, "notes_on_the_results": {"notes": ["Every transition is moved up by 1.14 eV, which makes the least direct gap 7.01 eV, as in HSE06. That is also its band gap.", "The transition across r²SCAN's least direct gap, at Γ, is forbidden or nearly so: its Kane energy 2|p|²/m is under 0.01 eV. The first transition at that point whose mean Kane energy is 1 eV or more lies 1.70 eV higher.", "Direct absorption that is under 1 per μm, but can still matter in a thick piece, begins at the least direct gap of 7.01 eV.", "Some polarisation reaches 1 per μm at 7.59 eV, and at 8.01 eV all of them do, a spread of 0.42 eV. By axis, it is first reached at 8.01 eV along a, 7.80 eV along b and 7.59 eV along c.", "Up to 14 eV, the mean ε₂, smoothed by 0.1 eV, has a peak of 2.7 at 11.8 eV."]}, "run_times": {"this_property": ["HSE06 single point with band energies (64 atoms, 6 k-points, bands at 6 k-points): 53 s on 32 vCPUs (Intel Xeon).", "r²SCAN single point with independent-particle optics (64 atoms, 20 k-points, 10-point k-mesh for the optics, 404 bands, k·p interpolation between the k-points): 2.4 min on 16 vCPUs (Intel Xeon).", "r²SCAN single point with independent-particle optics (64 atoms, 20 k-points, 1 k-point for the optics, 133 empty bands): 85 s on 16 vCPUs (Intel Xeon).", "Together these used 89 vCPU-minutes."]}}